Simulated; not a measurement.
{"formula": "Na3AlP3O9N", "space_group": "P2_13", "property": "band gap under pressure", "method": {"name": "r²SCAN, from cells of slightly less and more volume with the shape and atoms relaxed, at 0 K", "program": "dft", "known_error": "In our tests of r²SCAN on nine mostly stiff crystals without moments, the gap's dE/d ln V was on average 1.0 eV from the measured one and its dE/dP 7 meV per GPa, though a soft crystal's error per GPa can be many times that."}, "notes": ["The remaining notes are on the crystal's structure and ground state.", "The gap in r²SCAN is typically 20 to 30% too narrow, by our tests."], "structure": {"cell": {"a": 9.279}, "sites": [["Na", "4a", 0.0102, 0.0102, 0.0102], ["Na", "4a", 0.3917, 0.3917, 0.3917], ["Na", "4a", 0.7992, 0.7992, 0.7992], ["Al", "4a", 0.5813, 0.5813, 0.5813], ["P", "12b", 0.0784, 0.2406, 0.3293], ["O", "12b", 0.0019, 0.1011, 0.3714], ["O", "12b", 0.0315, 0.8457, 0.2349], ["O", "12b", 0.0511, 0.8375, 0.8099], ["N", "4a", 0.1924, 0.1924, 0.1924]], "relaxed_in": "r²SCAN", "starting_structure": "a measured one from the Crystallography Open Database"}, "values": {"gap_slope_with_pressure_meV_per_GPa": 84.5, "gap_slope_with_log_volume_eV": -5.45, "least_direct_gap_slope_with_log_volume_eV": -5.52, "hydrostatic_bulk_modulus_GPa": 64.5}, "ground_state": {"method": "r²SCAN", "program": "dft", "energy_above_hull_meV_per_atom": 0, "band_gap_eV": 5.87, "magnetic_order": "none"}, "notes_on_the_results": {"notes": ["With 2% less and more volume (steps of 0.02 in ln V), and the shape and atoms relaxed, the pressure changes by +1.35 and −1.23 GPa, which is a bulk modulus of 64.5 GPa.", "The r²SCAN gap changes by +109 meV when squeezed and by −109 meV when stretched, so dE/d ln V is −5.45 eV and dE/dP is 84.5 meV per GPa.", "The least direct gap changes by +111 meV when squeezed and by −110 meV when stretched, so its dE/d ln V is −5.52 eV and its dE/dP is 85.6 meV per GPa."]}, "run_times": {"this_property": ["r²SCAN relaxation in a fixed cell, 3 runs (68 atoms, 54 k-points): from 22 s (1 step) to 75 s (6 steps) on 16 vCPUs (AMD EPYC), summing to 2.6 min.", "r²SCAN single point with band energies, 3 runs (68 atoms, 3×3×3 k-mesh): from 14 s (bands at 7 k-points) to 38 s (bands at 25 k-points) on 16 vCPUs (AMD EPYC), summing to 69 s.", "Together these used 60 vCPU-minutes."]}}